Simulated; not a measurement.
{"material": "amorphous B₆₅Si₃₅ oxide", "family": "silicate glasses and oxynitrides", "design": {"base": "Si", "second": "B", "second_percent": 65, "third": null, "third_percent": 0, "fourth": null, "fourth_percent": 0, "nitrogen": 0}, "nominal_atomic_percent": {"B": 24.3, "O": 62.62, "Si": 13.08}, "method": "One cell of this glass, which learned potentials quenched from the melt and DFT then relaxed. One cell's values scatter about the glass's. Springs kept the hot anions from pairing. So fast a quench leaves more disorder than a real glass has, and the composition may really crystallise or unmix. VASP then calculated the cells in r²SCAN+rVV10 at one k-point, without spin. A cell counts as relaxed if no force is over 0.15 eV/Å. A learned potential proposes how the ions follow a strain or a field, and directions in which it slides are pinned. That can leave one cell's modulus a fifth too high. The moduli are Voigt's averages, an upper bound. Neighbours are counted within 1.32 times the cation's usual distance to its three nearest anions, and their means are over the cations. The mean bond length averages each kind of bond's median. The formation energy is from the elements' crystals and molecules, whose runs had their own cutoff and k-meshes, with no correction. The electrons' responses are plain r²SCAN's. The spectrum is of independent electrons on a finer mesh, with the empty bands raised by HSE06's shift. Tauc's line is fitted where α is 30,000 to 200,000 per cm, and no gap is given where it ends well below the cells' lowest transitions. The index is at 633 nm, from ε∞ in a finite field, with that spectrum's dispersion.", "check_against_measurements": {"summary": "Against measurements on dense films and bulk glasses of oxides and oxynitrides, this method's mean error, and its root-mean-square error in a change, were: density 1% low and 5% (45 cases); Young's modulus 18% low and 21% (29 cases); index 1% high and 3% (34 cases); dielectric constant κ 3% low and 37% (76 cases); Tauc gap 13% low and 23% (31 cases, and 1 with no value). Over amorphous materials of all sorts, they were 1% high and 2% for 50 bond lengths, and 1% high and 13% for 53 coordination numbers. No formation energy or thermal conductivity was compared.", "properties": {"density": {"bar": "met", "least_change_taken_as_resolved": "12%"}, "Young's modulus": {"bar": "missed, with an error in a change of 21% (23% among films), against a bar of 11% and 64% for predicting no change", "least_change_taken_as_resolved": "26%"}, "refractive index": {"bar": "missed, with an error in a change of 4.1% among films, against a bar of 3.5% and 19% for predicting no change", "least_change_taken_as_resolved": "7%"}, "dielectric constant κ": {"bar": "missed, with an error in a change of 37% (45% among films), against a bar of 15% and 90% for predicting no change", "least_change_taken_as_resolved": "57%"}, "Tauc gap": {"bar": "missed, with an error in a change of 23%, against a bar of 9% and 39% for predicting no change", "least_change_taken_as_resolved": "26%"}, "mean bond length": {"bar": "missed, with an error in a change of 2.7% among films, against a bar of 2% and 22% for predicting no change", "least_change_taken_as_resolved": "4%"}, "mean coordination number": {"bar": "missed, with an error in a change of 13% (15% among films), against a bar of 10% and 69% for predicting no change", "least_change_taken_as_resolved": "17%"}}}, "atoms_in_the_cell": {"B": 24, "O": 62, "Si": 13}, "density_g_per_cm3": 1.826, "youngs_modulus_gpa": 26.977, "mean_coordination": 3.351, "mean_bond_length_angstrom": 1.471, "formation_energy_ev_per_atom": -2.705, "static_dielectric_constant": 3.26, "refractive_index": 1.426, "tauc_gap_ev": 8.305, "bulk_modulus_gpa": 15.016, "shear_modulus_gpa": 11.235, "electronic_dielectric_constant": 2.014, "hse06_gap_between_levels_at_gamma_ev": 7.505, "failures": [], "structure_from_the_learned_potential": {"cubic_cell_side_angstrom": 11.29, "positions_angstrom": {"B": [[10.122, 6.094, 6.755], [6.164, 2.47, 5.799], [6.737, 4.1, 9.115], [2.63, 3.517, 2.342], [2.408, 10.451, 1.675], [9.512, 7.145, 10.647], [6.651, 6.185, 7.656], [4.533, 0.68, 5.807], [7.521, 3.694, 2.175], [9.12, 2.846, 3.869], [8.311, 6.655, 5.253], [4.559, 4.457, 9.861], [11.082, 2.955, 5.529], [8.279, 1.172, 6.808], [3.159, 0.107, 3.79], [5.395, 0.806, 0.186], [2.584, 8.391, 7.421], [10.209, 5.248, 9.254], [8.993, 0.452, 4.599], [9.756, 8.318, 1.541], [0.689, 8.987, 0.688], [7.289, 8.685, 7.361], [1.77, 2.298, 4.193], [2.491, 3.103, 9.471]], "O": [[0.928, 2.246, 5.258], [10.757, 9.204, 1.228], [9.416, 8.075, 9.68], [3.924, 11.175, 4.891], [6.602, 1.239, 11.061], [2.08, 3.487, 3.599], [4.854, 5.378, 4.142], [4.895, 6.504, 1.679], [5.563, 9.996, 9.055], [8.316, 3.771, 3.28], [8.49, 1.18, 8.143], [9.824, 5.841, 10.413], [2.397, 1.934, 10.168], [8.004, 3.01, 1.109], [4.928, 1.957, 5.482], [2.192, 0.185, 0.805], [3.23, 10.511, 2.768], [9.217, 0.656, 5.95], [2.299, 1.151, 3.691], [8.35, 9.455, 7.702], [7.164, 5.204, 8.454], [1.737, 3.275, 8.349], [10.883, 8.904, 7.571], [7.218, 6.197, 4.598], [10.69, 3.983, 9.342], [9.236, 7.433, 0.666], [6.267, 9.275, 6.661], [11.062, 1.515, 8.698], [10.979, 9.053, 4.882], [0.842, 8.428, 10.738], [1.794, 9.264, 1.448], [7.101, 1.632, 6.307], [3.793, 8.98, 7.398], [7.224, 7.405, 7.836], [5.106, 5.524, 10.531], [10.193, 3.3, 4.562], [10.215, 5.923, 8.083], [5.69, 5.952, 6.694], [6.307, 4.317, 2.148], [2.128, 7.753, 8.557], [5.39, 8.143, 10.981], [9.316, 8.262, 2.82], [9.97, 10.583, 9.387], [5.144, 10.748, 0.232], [9.171, 1.473, 10.617], [3.685, 4.297, 2.042], [4.778, 0.167, 7.041], [11.132, 6.718, 6.083], [3.026, 6.998, 11.021], [7.648, 3.41, 9.826], [5.408, 3.703, 9.104], [1.826, 8.448, 6.294], [4.419, 1.688, 0.571], [8.964, 5.788, 6.085], [2.097, 2.738, 1.36], [10.84, 3.367, 6.803], [6.472, 3.762, 5.537], [8.634, 7.99, 5.227], [3.263, 9.468, 10.199], [8.826, 1.503, 3.747], [3.245, 4.15, 9.937], [8.908, 10.48, 4.11]], "Si": [[4.593, 6.79, 0.118], [4.967, 5.133, 2.541], [6.034, 5.292, 5.244], [0.14, 3.021, 8.273], [5.064, 9.938, 7.509], [2.794, 1.63, 0.42], [7.825, 2.29, 10.979], [9.48, 8.979, 4.251], [9.679, 9.214, 8.597], [2.322, 8.147, 10.119], [0.223, 8.286, 6.215], [9.68, 0.858, 9.212], [4.866, 9.585, 10.45]]}}, "structure_relaxed_by_dft": {"cubic_cell_side_angstrom": 11.37, "positions_angstrom": {"B": [[10.447, 6.242, 6.868], [6.415, 2.496, 5.448], [6.541, 3.824, 9.157], [3.266, 3.39, 2.505], [2.223, 10.675, 1.724], [9.461, 7.047, 10.73], [6.699, 5.787, 7.604], [5.202, 0.314, 5.454], [7.915, 3.915, 2.196], [9.287, 2.687, 3.891], [8.544, 6.636, 5.378], [4.369, 4.532, 9.716], [11.341, 2.85, 5.483], [8.109, 1.278, 6.899], [3.345, 0.021, 3.879], [5.512, 0.747, 0.402], [2.423, 9.132, 7.54], [10.078, 5.192, 9.202], [8.725, 0.317, 4.665], [9.712, 8.238, 1.557], [0.52, 9.183, 0.761], [7.042, 8.283, 7.694], [2.263, 2.347, 4.465], [2.197, 3.273, 9.591]], "O": [[1.314, 2.705, 5.374], [10.603, 9.205, 1.178], [9.469, 8.047, 9.826], [4.329, 10.943, 4.722], [6.686, 1.392, 0.564], [3.0, 3.328, 3.843], [5.123, 5.802, 3.883], [5.004, 6.527, 1.325], [5.484, 10.428, 9.17], [8.62, 3.751, 3.36], [8.339, 1.184, 8.229], [9.607, 5.739, 10.358], [2.14, 2.188, 10.414], [8.388, 3.259, 1.1], [5.647, 1.487, 4.917], [1.989, 0.284, 0.803], [3.187, 10.759, 2.693], [8.703, 0.386, 6.037], [2.506, 1.026, 4.268], [7.959, 9.228, 8.028], [7.14, 4.732, 8.343], [1.352, 3.352, 8.524], [10.546, 9.063, 7.566], [7.521, 6.07, 4.709], [10.204, 3.838, 9.159], [9.277, 7.267, 0.707], [5.804, 8.658, 7.251], [10.904, 1.39, 8.799], [10.899, 9.228, 4.886], [0.857, 8.754, 10.876], [1.494, 9.535, 1.661], [7.317, 2.304, 6.451], [3.527, 9.918, 7.469], [7.342, 6.965, 7.876], [4.982, 5.674, 10.193], [10.55, 2.849, 4.377], [10.578, 5.956, 8.181], [5.771, 5.68, 6.592], [6.82, 4.733, 2.116], [2.145, 8.359, 8.647], [5.437, 8.246, 10.747], [9.303, 8.207, 2.858], [9.652, 10.584, 9.49], [5.506, 10.74, 0.369], [9.045, 1.403, 10.738], [4.27, 4.139, 1.987], [5.638, 11.279, 6.686], [0.038, 6.993, 6.242], [3.024, 7.235, 10.96], [7.282, 3.186, 10.07], [5.168, 3.612, 9.106], [1.58, 9.155, 6.475], [4.355, 1.459, 0.279], [9.338, 5.842, 6.159], [2.474, 2.676, 1.649], [10.783, 3.025, 6.72], [6.211, 3.718, 4.919], [8.694, 8.007, 5.333], [3.327, 9.779, 10.54], [8.692, 1.445, 3.889], [3.037, 4.328, 9.843], [8.727, 10.457, 4.076]], "Si": [[4.607, 6.904, 11.179], [5.327, 5.309, 2.344], [6.14, 5.319, 5.05], [11.189, 2.894, 8.283], [5.111, 10.075, 7.633], [2.762, 1.655, 0.433], [7.84, 2.319, 11.291], [9.408, 9.002, 4.261], [9.431, 9.196, 8.72], [2.333, 8.522, 10.248], [0.07, 8.613, 6.296], [9.485, 0.794, 9.313], [4.956, 9.793, 10.565]]}}, "run_times": ["melt and quench on the learned potential PET-MAD-S 1.6 (with VASP's single points, to correct its pressure), 6 runs (99 atoms): 6,152 to 10,093 s each on 4 vCPUs (AMD EPYC).", "r²SCAN+rVV10 relaxation in VASP, 6 runs (99 atoms): 275 to 1,279 s each on 16 vCPUs (AMD EPYC, Intel Xeon).", "r²SCAN response to a field in VASP, 4 runs (99 atoms): 839 to 1,446 s each on 16 vCPUs (AMD EPYC).", "r²SCAN response to a field in VASP (again, by damped steps, as the Born charges had missed their sum rule), 4 runs (99 atoms): 1,218 to 2,080 s each on 16 vCPUs (AMD EPYC, Intel Xeon).", "r²SCAN+rVV10 force constants in VASP, 4 runs (99 atoms): 429 to 617 s each on 16 vCPUs (AMD EPYC, Intel Xeon).", "r²SCAN+rVV10 elastic constants in VASP, 6 runs (99 atoms): 651 to 1,159 s each on 16 vCPUs (AMD EPYC).", "HSE06 levels in VASP, 4 runs (99 atoms): 124 to 151 s each on 16 vCPUs (AMD EPYC, Intel Xeon).", "r²SCAN optical spectrum in VASP, 4 runs (99 atoms): 510 to 611 s each on 16 vCPUs (AMD EPYC)."]}